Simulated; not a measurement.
{"formula": "C16H14Cl2Cu2N2O2", "space_group": "P2_1/c", "property": "band gap under pressure", "method": {"name": "r²SCAN+rVV10, from cells of slightly less and more volume with the shape and atoms relaxed, at 0 K", "program": "dft", "known_error": "In our tests of r²SCAN on nine mostly stiff crystals without moments, the gap's dE/d ln V was on average 1.0 eV from the measured one and its dE/dP 7 meV per GPa, though a soft crystal's error per GPa can be many times that."}, "notes": ["Its molecules, chains or layers are only weakly bound to one another, so the modulus, and any slope per GPa, is rough.", "The remaining notes are on the crystal's structure and ground state.", "r²SCAN binds monovalent Cu in halides too weakly against divalent Cu and the metal, by 0.3 to 0.5 eV for each Cu atom in our tests against measurement. So it makes the real CuCl, CuBr and CuI unstable, and halides with less Cu too stable.", "r²SCAN+rVV10 puts Cu's and Ag's filled d levels too high, so such a compound's gap is typically 0.6 to 1.1 eV too narrow, and can close."], "caution": "Some of these results are doubtful; see the notes after them.", "structure": {"cell": {"a": 10.234, "b": 6.032, "c": 13.545, "beta": 109.15}, "sites": [["N", "4e", 0.232, 0.052, 0.2221], ["H", "4e", 0.0046, 0.09, 0.5679], ["H", "4e", 0.057, 0.2582, 0.8481], ["H", "4e", 0.1529, 0.5897, 0.446], ["H", "4e", 0.1938, 0.7664, 0.7601], ["H", "4e", 0.2534, 0.128, 0.6754], ["H", "4e", 0.3652, 0.1611, 0.92], ["H", "4e", 0.389, 0.6975, 0.5723], ["Cu", "4e", 0.4274, 0.048, 0.3101], ["C", "4e", 0.0079, 0.6141, 0.6567], ["C", "4e", 0.0427, 0.2426, 0.6089], ["C", "4e", 0.045, 0.5785, 0.3979], ["C", "4e", 0.1468, 0.6203, 0.7162], ["C", "4e", 0.1806, 0.2379, 0.169], ["C", "4e", 0.3545, 0.0182, 0.4925], ["C", "4e", 0.4206, 0.1841, 0.4444], ["C", "4e", 0.4419, 0.6639, 0.0508], ["O", "4e", 0.2308, 0.0296, 0.4829], ["Cl", "4e", 0.4665, 0.6514, 0.3089]], "relaxed_in": "r²SCAN+rVV10", "starting_structure": "a measured one from the Crystallography Open Database"}, "values": {"gap_slope_with_pressure_meV_per_GPa": null, "gap_slope_with_log_volume_eV": null, "least_direct_gap_slope_with_log_volume_eV": null, "hydrostatic_bulk_modulus_GPa": 17.7}, "ground_state": {"method": "r²SCAN+rVV10", "program": "dft", "energy_above_hull_meV_per_atom": 248, "band_gap_eV": 1.61, "magnetic_order": "none"}, "notes_on_the_results": {"notes": ["With 2% less and more volume (steps of 0.02 in ln V), and the shape and atoms relaxed, the pressure changes by +0.38 and −0.33 GPa, which is a bulk modulus of 17.7 GPa. Each 1% of volume changes a by 0.41%, b by 0.45% and c by 0.25%, and the angles too.", "The r²SCAN+rVV10 gap changes by −1 meV when squeezed and by −10 meV when stretched. Those make no single slope. The squeezed side alone gives a dE/d ln V of 0.06 eV and the stretched side −0.52, and neither counts as a result.", "The least direct gap changes by −1 meV when squeezed and by −12 meV when stretched. Those make no single slope. The squeezed side alone gives a dE/d ln V of 0.06 eV and the stretched side −0.58, and neither counts as a result.", "The remaining notes are on the crystal's structure and ground state.", "Its volume ends 5% smaller than in the measured structure from which it began. The calculation leaves out thermal and zero-point expansion."]}, "run_times": {"this_property": ["r²SCAN+rVV10 relaxation in a fixed cell, 9 runs (76 atoms, 48 k-points): from 18 s (1 step) to 2.1 min (7 steps) on 16 vCPUs, summing to 7.9 min.", "r²SCAN+rVV10 single point with band energies, 3 runs (76 atoms, 12 k-points): from 13 s to 30 s (both of those: bands at 38 k-points) on 16 vCPUs, summing to 62 s.", "Together these used 2.4 vCPU-hours."]}}